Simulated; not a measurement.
{"formula": "Ti2Se3", "space_group": "R-3", "property": "effective masses", "method": {"name": "HSE06 without spin–orbit coupling or phonons, as the bare bands' conductivity masses, averaged over each edge's carriers at 300 K", "program": "dft"}, "notes": ["HSE06 can hold up moments and open a false gap in a compound that is really a metal, as many with one d electron or a mixed valence are.", "Coordinates of k are in the reciprocal axes of the conventional cell.", "The remaining notes are on the crystal's structure and ground state.", "Without a U, r²SCAN can turn an insulating sulfide or selenide with moments into a metal, as r²SCAN did GaV₄S₈ in our tests, though most such metals had no gap in HSE06 either.", "r²SCAN can give a metal moments that are too large, or that the real one lacks, and can choose the wrong order."], "caution": "Some of these results are doubtful; see the notes after them.", "values": {"electron_mass_mₑ": 1.0, "electron_mass_in_the_lightest_direction_mₑ": 0.75, "electron_mass_in_the_heaviest_direction_mₑ": 3.9, "electron_density_of_states_mass_mₑ": 1.9, "effective_density_of_conduction_states_at_300_K_per_cm3": 6.7e+19, "hole_mass_mₑ": 0.82, "hole_mass_in_the_lightest_direction_mₑ": 0.76, "hole_mass_in_the_heaviest_direction_mₑ": 0.95, "hole_density_of_states_mass_mₑ": 1.7, "effective_density_of_valence_states_at_300_K_per_cm3": 5.8e+19}, "structure": {"cell": {"a": 6.298, "c": 17.931}, "sites": [["Ti", "3a", 0, 0, 0], ["Ti", "3b", 0, 0, 0.5], ["Ti", "6c", 0, 0, 0.163], ["Se", "18f", 0.0007, 0.3375, 0.9181]], "relaxed_in": "r²SCAN", "starting_structure": "a calculated one from the Alexandria database"}, "ground_state": {"method": "r²SCAN", "program": "dft", "energy_above_hull_meV_per_atom": 3, "magnetic_order": "ferromagnetic", "kind_of_order_is_decided_in_this_method": false}, "notes_on_the_results": {"notes": ["Electrons at 300 K, from the DFT code's levels in HSE06, without spin–orbit coupling, which isn't set up here for magnets. The sums are on a k-mesh of 14,112 points, calculated only where there are carriers. HSE06's levels were found at 1,447 distinct points, and give a gap of 0.64 eV. The electrons lie in three valleys at the zone-boundary point k = (0, 0.5, 1). Another minimum is 0.08 eV further from the gap, in one valley at Γ.", "Over all their valleys, the conductivity mass is 0.75 mₑ in the ab plane and 3.92 along c, with a harmonic mean of 1.02. The density-of-states mass is 1.92 mₑ, and so the complexity factor is 2.6, which is that mass over the conductivity mass's harmonic mean in all three directions, both unrounded, to the power 3/2. Somewhere among the calculated states within 0.1 eV of the edge and the valleys within 0.2 eV, the band meets the next of its spin. At the centre of the edge's valley, the two are 0.49 eV apart.", "HSE06 can misplace one valley against another by 0.1 eV. The assured values, the least that such an error leaves, are 1.32 mₑ for the density-of-states mass and 2.1 for the complexity factor, with no valley beyond 0.2 eV moved towards the edge. Within such an error, in any valley, the conductivity mass is about 0.80 to 1.03 mₑ as the harmonic mean, 0.60 to 0.75 in the lightest direction and 2.63 to 3.98 in the heaviest.", "The electrons' edge is of the minority spin. The density-of-states mass is that of one band with both spins which would hold as many carriers. In these bands the largest site moment is 0.82 μB, against r²SCAN's 0.70 μB. The masses are averaged over any magnetic domains, with the moments held in their order, which a real crystal may have lost at 300 K.", "Holes at 300 K, from the DFT code's levels in HSE06, without spin–orbit coupling, which isn't set up here for magnets. The sums are on a k-mesh of 8,712 points, calculated only where there are carriers. HSE06's levels were found at 679 distinct points, and give a gap of 0.61 eV. The holes lie in six valleys near k = (0.3, 0, 1.49).", "Over all their valleys, the conductivity mass is 0.76 mₑ in the ab plane and 0.95 along c, with a harmonic mean of 0.82. The density-of-states mass is 1.75 mₑ, and so the complexity factor is 3.1, which is that mass over the conductivity mass's harmonic mean in all three directions, both unrounded, to the power 3/2. Among the calculated states within 0.1 eV of the edge, the next band of its spin lies at least 0.53 eV lower at the same wavevector. At the centre of the edge's valley, the two are 0.75 eV apart.", "The holes' edge is of the majority spin. The density-of-states mass is that of one band with both spins which would hold as many carriers. In these bands the largest site moment is 0.82 μB, against r²SCAN's 0.70 μB. The masses are averaged over any magnetic domains, with the moments held in their order, which a real crystal may have lost at 300 K. Among opposed moments, carriers in the magnetic shell's own bands disturb the spins as they move, which these bands leave out. That can make them several times heavier, above all with spin ½.", "HSE06's run for the gap ends with other moments than the ground state's: the moment on one Ti goes from 0.04 to 0.57 μB and some moments are opposed to the others.", "The remaining notes are on the crystal's structure and ground state.", "The magnetic order is undecided, since the lowest states are too close to rank with confidence."], "on_the_method": {"known_error": "We have no test on magnets or on so narrow a gap, and in our tests on 15 crystals without moments and with gaps over 1 eV, HSE06's electron masses were typically 10% from the measured ones, while holes' are less sure."}}, "run_times": {"this_property": ["HSE06 single point with band energies, 276 runs (10 atoms, 81 k-points, spin-polarised): from 68 s to 2.4 min (both of those: bands at 8 k-points) on 16 vCPUs (AMD EPYC), summing to 7.3 h.", "PBEsol+U single point, 3 runs (10 atoms, 16 k-points, spin-polarised): 7 s to 1.7 min each on 4 vCPUs (AMD EPYC), summing to 2.8 min.", "PBEsol+U search for the lowest filling of the orbitals (10 atoms, 16 k-points, spin-polarised, light settings): 2.7 min on 4 vCPUs (AMD EPYC).", "PBEsol+U single point, 5 runs (10 atoms, 16 k-points, spin-polarised): 14 to 31 s each on 4 vCPUs (AMD EPYC), summing to 1.7 min.", "HSE06 single point with band energies, with its SCF unconverged (10 atoms, 81 k-points, bands at 11 k-points, spin-polarised): 2.6 min on 16 vCPUs (AMD EPYC).", "HSE06 single point with band energies (10 atoms, 81 k-points, bands at 11 k-points, spin-polarised): 33 min on 16 vCPUs (AMD EPYC).", "Together these used 126 vCPU-hours."]}}